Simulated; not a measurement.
{"formula": "Y8GaTe4Se3", "space_group": "R-3m", "property": "Bader charges", "method": {"name": "r²SCAN+rVV10, with Bader's analysis of the density", "program": "our DFT code", "known_error": "In our tests on over 100 crystals, our DFT code's and VASP's mean charges of an element differed by 0.01 e in the median, and by about 0.3 e at most, in perchlorates, where our DFT code's match a calculation with all the electrons."}, "notes": ["A Bader charge is not an oxidation state: in a salt it's usually smaller, and in an alloy it also counts how the atoms share the space.", "Our own script averages the atoms' charges, and gives any maximum of the density on a bond between two like atoms of a non-metal or metalloid to those atoms.", "Electrons between the atoms, as in an electride, count as an atom's unless the density has a maximum there.", "The values leave out spin–orbit coupling."], "values": {"mean_charges_e": {"Y": 1.66, "Ga": -2.32, "Te": -1.47, "Se": -1.7}, "mean_basin_volumes_Å3": {"Y": 16.8, "Ga": 34.6, "Te": 40.1, "Se": 32.3}}, "structure": {"cell": {"a": 8.365, "c": 21.095}, "sites": [["Y", "6c", 0, 0, 0.2609], ["Y", "18h", 0.1626, 0.8374, 0.0731], ["Ga", "3a", 0, 0, 0], ["Te", "3b", 0, 0, 0.5], ["Te", "9d", 0.5, 0, 0.5], ["Se", "9e", 0.5, 0, 0]], "relaxed_in": "r²SCAN+rVV10", "starting_structure": "a calculated one from the Alexandria database"}, "ground_state": {"method": "r²SCAN+rVV10", "program": "our DFT code", "energy_above_hull_meV_per_atom": 13, "magnetic_order": "none"}, "run_times": {"this_property": ["Our DFT code, r²SCAN+rVV10 single point with Bader charges (16 atoms, 8×8×8 k-mesh): 30 s on 16 vCPUs (AMD EPYC)."]}}